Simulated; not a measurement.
{"formula": "Cs2CuAuF8", "space_group": "Immm", "property": "refractive index and optical absorption", "method": {"name": "r²SCAN by independent particles, moved to HSE06's gap, without excitons, local fields, phonons or spin–orbit coupling", "program": "dft"}, "notes": ["If p, d or f levels of Au form a band edge, spin–orbit coupling mixes them, which can brighten a weak or forbidden transition, though not one that parity forbids, and can shrink the spread between polarisations.", "If this gap lies between the filled and the empty d levels of Au and Cu, HSE06 may overstate it, since in pyrite it sets such levels over 1 eV farther apart than GW does (Zhang and Jiang, 2021, Front. Chem. 9, 747972). The onsets would then be too high, and the index too low.", "The onsets share the error of HSE06's gap. In our one test on a compound with trivalent Cu, Ag or Au, the mixed-valent AgO, HSE06's gap was a few tenths of an eV narrower than the measured one, though it often overstates other metals' gaps between d levels.", "Coordinates of k are in the reciprocal axes of the conventional cell.", "The remaining notes are on the crystal's structure and ground state.", "r²SCAN puts Cu's and Ag's filled d levels too high, so such a compound's gap is typically 1 to 2 eV too narrow, and can close.", "With spin–orbit coupling a gap in r²SCAN is usually too narrow, so it needn't be nearer the real one than the gap without."], "caution": "Some of these results are doubtful; see the notes after them.", "values": {"refractive_index_at_long_wavelengths": 1.63, "electronic_permittivity": 2.65, "refractive_index_at_589_nm": 1.66, "refractive_index_at_589_nm_by_polarisation": {"along a": 1.48, "along b": 1.74, "along c": 1.74}, "birefringence_at_long_wavelengths": 0.23, "birefringence_at_589_nm": 0.261, "abbe_number": 29, "onset_of_direct_absorption_at_1_per_μm_eV": 3.51, "onset_above_band_gap_eV": 0.02, "onset_of_direct_absorption_at_10_per_μm_eV": 3.57, "direct_absorption_at_589_nm_per_μm": 0, "efficiency_of_an_ideal_solar_cell_0.5_μm_thick_by_direct_absorption_percent": 0.6}, "structure": {"cell": {"a": 5.336, "b": 6.448, "c": 12.482}, "sites": [["Cs", "4i", 0, 0, 0.2198], ["Cu", "2b", 0, 0.5, 0.5], ["Au", "2d", 0.5, 0, 0.5], ["F", "4g", 0, 0.2011, 0], ["F", "4j", 0.5, 0, 0.3449], ["F", "8l", 0, 0.3098, 0.3994]], "relaxed_in": "r²SCAN", "starting_structure": "a calculated one, made by putting other elements into a structure from the Materials Project or the Crystallography Open Database and relaxing it with the learned potential PET-OMat"}, "ground_state": {"method": "r²SCAN", "program": "dft", "energy_above_hull_meV_per_atom": 26, "magnetic_order": "none"}, "notes_on_the_results": {"notes": ["The shift to HSE06's gap, of 1.73 eV, is probably set by d or f levels. It would then be false for the other transitions, and this spectrum far from the real one.", "Every transition is moved up by 1.73 eV, which makes the least direct gap 3.51 eV, as in HSE06. That is also its band gap, to within 0.02 eV.", "The transition across r²SCAN's least direct gap, at the zone-boundary point k = (0.5, 0, 0.5), is weak: its Kane energy 2|p|²/m is 0.01 eV, as a mean over polarisations (0.00 along a, 0.00 along b and 0.04 along c). The first transition at that point whose mean Kane energy is 1 eV or more lies 2.86 eV higher. But absorption is strong just above that gap, so the transition across the least direct gap doesn't describe the edge.", "Some polarisation reaches 1 per μm at 3.51 eV, but from 3.66 to 3.92 eV none does, and only at 5.59 eV do they all. By axis, it is first reached at 5.59 eV along a, 3.51 eV along b and 3.51 eV along c. In between, the strongest absorption falls back to 0.00 per μm, at 4.12 eV.", "Up to 11 eV, the mean ε₂, smoothed by 0.1 eV, has peaks of 1.5 at 5.0 eV, 6.1 at 6.5 eV and 2.8 at 8.1 eV.", "Spin–orbit coupling, which is left out, narrows the least direct gap by 0.28 eV, and may move the onsets by as much.", "A weaker band lies below the main absorption, and the onset at 1 per μm may be either's.", "In hindsight, the test on AgO probably shows no error of HSE06's."], "on_the_method": {"known_error": "In our test on pyrite, in which so large a shift was set by d levels, this method put the edge of absorption over 1 eV too high."}}, "run_times": {"this_property": ["HSE06 single point with band energies (12 atoms, 48 k-points, bands at 2 k-points): 26 s on 16 vCPUs (Intel Xeon).", "r²SCAN single point with independent-particle optics (12 atoms, 96 k-points, 48-point k-mesh for the optics, 99 bands, k·p interpolation between the k-points): 54 s on 4 vCPUs (Intel Xeon).", "r²SCAN single point with independent-particle optics (12 atoms, 96 k-points, 1 k-point for the optics, 19 empty bands): 25 s on 4 vCPUs (Intel Xeon).", "Together these used 12 vCPU-minutes."]}}